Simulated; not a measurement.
{"formula": "K4BiNp3O12", "space_group": "C2/m", "property": "refractive index and optical absorption", "method": {"name": "r²SCAN by independent particles, moved to HSE06's gap, without excitons, local fields, phonons or spin–orbit coupling", "program": "dft", "known_error": "In our test on PbTe, whose gap spin–orbit coupling nearly closes, this method falsely made it a solar cell of 28% efficiency."}, "notes": ["Spin–orbit coupling, which is left out, splits a partly filled f shell, and may change the gap and this spectrum markedly.", "The onsets share the error of HSE06's gap. We have no test on such magnets, and in our tests on four magnetic dioxides of actinides HSE06 missed the measured gap by 0.3 eV on average.", "The remaining notes are on the crystal's structure and ground state.", "A partly filled 5f shell has several states in r²SCAN, and a calculation can end in one that is up to 0.1 eV per atom above the lowest, with another gap and another ranking of the magnetic orders. An order of the 5f electrons can distort a crystal far more here than it really does: in our tests it strained a cubic one by 3.5%.", "The ground state's moments on neptunium are the spins alone, without the orbital moments that spin–orbit coupling brings. The real moments on neptunium, and their order, may be quite different, or they may vanish.", "r²SCAN puts the filled 5f levels of neptunium too high and the empty ones too low, so the real gap may be much wider than r²SCAN's, as it was by 1.5 to 2 eV in our tests of three dioxides.", "The ground state's band edges weren't searched for again with spin–orbit coupling, so its gap with that may be too wide. The ground state's two gaps alone don't show whether spin–orbit coupling has inverted the bands.", "With spin–orbit coupling a gap in r²SCAN is usually too narrow, unless the bands are inverted, so it needn't be nearer the real one than the gap without.", "r²SCAN can choose the wrong magnetic order, or give one to a crystal that really has none."], "caution": "Some of these results are doubtful; see the notes after them.", "values": {"refractive_index_at_long_wavelengths": 2.15, "electronic_permittivity": 4.63, "refractive_index_at_589_nm": 2.25, "refractive_index_at_589_nm_by_polarisation": {"at 3° from c": 2.21, "along b": 2.27, "nearly perpendicular to the bc plane": 2.28}, "birefringence_at_long_wavelengths": 0.044, "birefringence_at_589_nm": 0.075, "abbe_number": 12, "onset_of_direct_absorption_at_1_per_μm_eV": 2.86, "onset_above_band_gap_eV": 0.05, "onset_of_direct_absorption_at_10_per_μm_eV": 3.15, "direct_absorption_at_589_nm_per_μm": 0, "efficiency_of_an_ideal_solar_cell_0.5_μm_thick_by_direct_absorption_percent": 6.1}, "structure": {"cell": {"a": 12.136, "b": 8.611, "c": 8.581, "beta": 134.86}, "sites": [["K", "4e", 0.25, 0.25, 0], ["K", "4f", 0.25, 0.25, 0.5], ["Bi", "2a", 0, 0, 0], ["Np", "2b", 0, 0.5, 0], ["Np", "2c", 0, 0, 0.5], ["Np", "2d", 0, 0.5, 0.5], ["O", "4g", 0, 0.268, 0], ["O", "4h", 0, 0.2605, 0.5], ["O", "4i", 0.0106, 0, 0.74], ["O", "4i", 0.2588, 0, 0.7499], ["O", "4i", 0.2679, 0, 0.2771], ["O", "4i", 0.4907, 0, 0.2399]], "relaxed_in": "r²SCAN", "starting_structure": "a calculated one from the Alexandria database"}, "ground_state": {"method": "r²SCAN", "program": "dft", "energy_above_hull_meV_per_atom": 2, "magnetic_order": "antiferromagnetic", "kind_of_order_is_decided_in_this_method": false}, "notes_on_the_results": {"notes": ["Spin–orbit coupling takes much of r²SCAN's gap, so this spectrum, which lacks it, may be far from the real one.", "Every transition is moved up by 1.84 eV, which makes the least direct gap 2.85 eV, as in HSE06. The band gap in HSE06 is 2.81 eV, and without phonons nothing is absorbed between the two. The calculated cell, of 40 atoms, is nearly 8 copies of a smaller one, whose bands it folds together, so the least direct gap here may be an indirect gap of that smaller cell.", "The transition across r²SCAN's least direct gap is weak: its Kane energy 2|p|²/m is 0.03 eV, as a mean over polarisations. The first transition at that point whose mean Kane energy is 1 eV or more lies 2.16 eV higher.", "Some polarisation reaches 1 per μm at 2.85 eV, and at 2.94 eV all of them do, a spread of 0.10 eV. The first polarisation lies along b and the last at 23° from c, 90° apart.", "Up to 10 eV, the mean ε₂, smoothed by 0.1 eV, has peaks of 1.3 at 3.2 eV, 5.7 at 5.3 eV, 4.9 at 5.9 eV and 5.5 at 7.7 eV.", "Sunlight (AM1.5G) offers 3.0 mA/cm² above the band gap of 2.81 eV, of which a film 500 nm thick on a mirror, with no reflection at its front, absorbs 2.6. With only the radiative loss of a perfect absorber with that gap, a film's efficiency would be 6.1%. That is as uncertain as the absorption near the edge.", "The shift exceeds the gap that it corrects, so the strength of the absorption near the edge is uncertain. Where that absorption is strong, the index is uncertain too, even at long wavelengths. In a magnet one shift for all transitions is crude, and those within an ion's own shell, which colour many such crystals, are missing. With Bi and Np, spin–orbit coupling could lower the edge by anything from almost nothing to about 1.2 eV, and no value from this spectrum is corrected for that. If p, d or f levels of Bi and Np form a band edge, spin–orbit coupling mixes them, which can brighten a weak or forbidden transition, though not one that parity forbids, and can shrink the spread between polarisations. r²SCAN misplaces the f levels of Np, so the transitions from or to them are unreliable.", "The remaining notes are on the crystal's structure and ground state.", "The crystal's relaxation began in space group Im-3m with 20 atoms in the primitive cell, and didn't keep that symmetry.", "The magnetic order is undecided, since the lowest states are too close to rank with confidence.", "Against the structure on which the magnetic orders were first compared, the lowest one's relaxation shifts atoms by up to 0.09 Å."]}, "run_times": {"this_property": ["HSE06 single point with band energies, with its SCF unconverged (40 atoms, 16 k-points, bands at 5 k-points, spin-polarised): 6.3 min on 32 vCPUs (Intel Xeon).", "HSE06 single point with band energies, 2 runs (40 atoms, 16 k-points, bands at 5 k-points, spin-polarised): 30 to 32 min each on 32 vCPUs (Intel Xeon).", "PBEsol+U single point, 4 runs (40 atoms, 4 k-points, spin-polarised): 44 s to 1.7 min each on 4 vCPUs (Intel Xeon), summing to 4.6 min.", "PBEsol+U single point (40 atoms, 4 k-points, spin-polarised): 4.2 min on 16 vCPUs (Intel Xeon).", "PBEsol+U search for the lowest filling of the orbitals (40 atoms, 4 k-points, spin-polarised, light settings): 7.0 min on 4 vCPUs (Intel Xeon).", "r²SCAN single point with independent-particle optics, 2 runs (40 atoms, 54 k-points, spin-polarised): 3.9 min (1 k-point for the optics, 125 empty bands) and 2.9 h (202 empty bands, k·p interpolation between the k-points) on 16 vCPUs (Intel Xeon).", "Together these used 86 vCPU-hours."]}}